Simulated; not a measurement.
{"material": "amorphous Si₀.₇P₀.₃O₂.₁₅ on GaN", "family": "amorphous insulators on GaN and silicon carbide", "design": {"channel": "GaN", "host": "Si", "guest": "P", "share": 0.3, "nitrogen": 0}, "what": "one cell of amorphous Si₀.₇P₀.₃O₂.₁₅", "formula": "O73P10Si24", "method": "Quenched from the melt with the learned potential PET-MAD, which also gave the vibrations, and relaxed with its cell in r²SCAN (our DFT code). The gap with vibrations is from one snapshot, so its difference from the gap at rest is noisy. A gap is at Γ. It passes over one filled level for every 20 anions, and up to as many empty ones that are spread over fewer than ten atoms. The optical permittivity is from r²SCAN in VASP.", "check_against_measurements": {"summary": "Barriers for holes were compared with 18 photoemission values from three groups, mostly of simple oxides on GaN. A change of insulator within one group's values was 0.63 eV off, against 1.03 eV for predicting no change, but among the metal oxides alone it was hardly better than predicting no change. Barriers for electrons failed the same check (1.6 eV off, no better than no change), and oxynitrides, the interface's own dipole and the other properties are unchecked.", "properties": {"barrier for holes": {"bar": "missed, with an error in a change of 0.63 eV, where 0.5 was allowed and predicting no change gives 1.03", "least_change_taken_as_resolved": "0.65 eV"}}, "failed": {"barrier for electrons": "an error in a change of 1.63 eV, against a bar of 0.50 and 1.60 for predicting no change"}}, "known_limit": "Against 12 measured cases on GaN and SiC, ten of this method's conduction edges were within about 0.8 eV, as often high as low. MgO's was about 3 eV too low, and that of an oxide of Al and Ti 1.5 eV too high. So a change in the barrier for electrons between insulators was no better than predicting none.", "caveats": ["By our own rule, a cell is partly crystallised if its cations' strongest Bragg peak is over half a perfect crystal's. Glassy ones have 0.15 to 0.4 of it, and some lie between.", "The hybrid's gaps of these glasses can miss those of real films by about 2 eV either way. Silica's is 9.9 eV against a measured 8.9 (Afanas'ev and Stesmans, 2000), and MgO's barriers on GaN are 2.3 eV for holes and 0.1 for electrons, against a measured 1.2 and 2.8 (Supardan and colleagues, 2019)."], "quench_ps": 13.8, "partly_crystallised": false, "density_g_cm3": 2.239, "optical_permittivity_zz": 2.143, "gap_ev": {"r2scan": 5.382, "hse06": 6.5, "dielectric_dependent_pbe0": 9.536, "dielectric_dependent_pbe0_with_vibrations": 9.313}, "cations": {"P": {"anions_around": 4.0, "median_bond_angstrom": 1.563}, "Si": {"anions_around": 4.0, "median_bond_angstrom": 1.617}}, "largest_force_left_ev_angstrom": 0.03, "structure_from_learned_potential": {"lattice_angstrom": [[11.731, 0.0, 0.0], [0.0, 11.731, 0.0], [0.0, 0.0, 11.731]], "sites_fractional": [["Si", 0.9873, 0.506, 0.8279], ["Si", 0.9159, 0.4912, 0.5783], ["P", 0.9377, 0.8969, 0.1108], ["O", 0.1502, 0.9375, 0.5584], ["O", 0.5344, 0.2161, 0.3817], ["Si", 0.135, 0.3172, 0.7838], ["O", 0.412, 0.6396, 0.1704], ["Si", 0.0288, 0.3984, 0.3786], ["O", 0.3867, 0.0491, 0.3312], ["O", 0.1847, 0.2633, 0.9026], ["O", 0.0109, 0.2575, 0.7603], ["O", 0.9689, 0.6182, 0.908], ["O", 0.7879, 0.8945, 0.7217], ["O", 0.0653, 0.7513, 0.6355], ["O", 0.8864, 0.1807, 0.9309], ["O", 0.6169, 0.7581, 0.7264], ["O", 0.5411, 0.6921, 0.003], ["O", 0.95, 0.5399, 0.7002], ["O", 0.884, 0.5954, 0.4927], ["Si", 0.6382, 0.9876, 0.4798], ["O", 0.1754, 0.9903, 0.3461], ["Si", 0.8607, 0.6824, 0.9605], ["O", 0.4512, 0.4896, 0.024], ["O", 0.8977, 0.7961, 0.0381], ["O", 0.1728, 0.0664, 0.9704], ["O", 0.5666, 0.0772, 0.9672], ["Si", 0.953, 0.7746, 0.3387], ["Si", 0.3394, 0.6446, 0.5242], ["O", 0.9933, 0.0588, 0.4673], ["P", 0.0945, 0.586, 0.2262], ["P", 0.7126, 0.4986, 0.0781], ["O", 0.8363, 0.2022, 0.5516], ["O", 0.0753, 0.535, 0.1151], ["O", 0.8017, 0.418, 0.5924], ["O", 0.4608, 0.697, 0.576], ["O", 0.6077, 0.5488, 0.1489], ["P", 0.128, 0.8055, 0.5437], ["O", 0.3425, 0.1263, 0.8632], ["O", 0.2475, 0.7588, 0.5116], ["Si", 0.8927, 0.277, 0.8318], ["P", 0.331, 0.8251, 0.8899], ["O", 0.7755, 0.0019, 0.4798], ["O", 0.5254, 0.1289, 0.1762], ["O", 0.3398, 0.8297, 0.2869], ["P", 0.2601, 0.1715, 0.9581], ["P", 0.7155, 0.8213, 0.791], ["O", 0.722, 0.5812, 0.3436], ["Si", 0.5124, 0.1011, 0.3078], ["O", 0.1131, 0.4497, 0.8159], ["O", 0.6253, 0.2929, 0.5825], ["Si", 0.9332, 0.2556, 0.2749], ["O", 0.5495, 0.2987, 0.0356], ["O", 0.7793, 0.724, 0.8579], ["O", 0.9047, 0.3882, 0.3124], ["O", 0.0644, 0.9142, 0.0918], ["Si", 0.2945, 0.9606, 0.2829], ["Si", 0.5316, 0.2141, 0.5208], ["O", 0.6917, 0.6698, 0.5392], ["O", 0.7879, 0.6042, 0.0479], ["O", 0.3204, 0.0784, 0.6491], ["O", 0.4975, 0.9985, 0.7716], ["O", 0.0157, 0.419, 0.5141], ["O", 0.1093, 0.501, 0.3291], ["Si", 0.1898, 0.9531, 0.0472], ["O", 0.9902, 0.6653, 0.2626], ["Si", 0.3632, 0.0294, 0.7654], ["Si", 0.7573, 0.2917, 0.6198], ["O", 0.2938, 0.912, 0.793], ["O", 0.8741, 0.0047, 0.076], ["O", 0.7799, 0.2641, 0.7539], ["O", 0.7256, 0.1669, 0.0888], ["O", 0.5699, 0.0839, 0.5531], ["Si", 0.5855, 0.7466, 0.5894], ["O", 0.9234, 0.8742, 0.2389], ["P", 0.5017, 0.6043, 0.0808], ["P", 0.5302, 0.4019, 0.9534], ["O", 0.7698, 0.4024, 0.1294], ["Si", 0.8644, 0.1044, 0.4605], ["O", 0.902, 0.4073, 0.8793], ["Si", 0.3327, 0.6926, 0.274], ["O", 0.4041, 0.2535, 0.5548], ["O", 0.2856, 0.5404, 0.5829], ["O", 0.654, 0.8858, 0.8924], ["O", 0.0618, 0.2681, 0.3357], ["Si", 0.5405, 0.9634, 0.8982], ["O", 0.2713, 0.9828, 0.1494], ["O", 0.4319, 0.8932, 0.9523], ["Si", 0.8563, 0.1478, 0.0594], ["O", 0.2208, 0.2853, 0.6826], ["O", 0.2, 0.667, 0.2363], ["O", 0.2309, 0.8408, 0.979], ["O", 0.8517, 0.1611, 0.3341], ["O", 0.49, 0.3736, 0.8404], ["O", 0.6018, 0.0033, 0.3468], ["O", 0.9417, 0.2135, 0.1438], ["P", 0.7725, 0.6449, 0.4366], ["O", 0.0548, 0.8048, 0.424], ["O", 0.3175, 0.2059, 0.0621], ["Si", 0.129, 0.041, 0.4666], ["O", 0.3491, 0.7089, 0.8542], ["O", 0.5975, 0.8669, 0.5265], ["O", 0.8277, 0.7634, 0.3962], ["Si", 0.5904, 0.1695, 0.0652], ["O", 0.6516, 0.4668, 0.9582], ["O", 0.195, 0.1575, 0.4987], ["Si", 0.2842, 0.2005, 0.5948], ["O", 0.3711, 0.6299, 0.3868]]}, "structure_after_r2scan": {"lattice_angstrom": [[11.582, -0.011, -0.022], [-0.011, 11.446, -0.381], [-0.022, -0.381, 12.051]], "sites_fractional": [["Si", 0.991, 0.5158, 0.831], ["Si", 0.9251, 0.5041, 0.5884], ["P", 0.9335, 0.9018, 0.1112], ["O", 0.1533, 0.934, 0.5453], ["O", 0.5344, 0.2244, 0.3941], ["Si", 0.1357, 0.3144, 0.8004], ["O", 0.4147, 0.6476, 0.1638], ["Si", 0.0362, 0.4077, 0.3897], ["O", 0.3766, 0.0641, 0.3284], ["O", 0.1807, 0.2656, 0.9179], ["O", 0.0112, 0.2509, 0.774], ["O", 0.9723, 0.631, 0.916], ["O", 0.8028, 0.8784, 0.722], ["O", 0.0572, 0.7497, 0.6114], ["O", 0.8766, 0.1969, 0.94], ["O", 0.6144, 0.7601, 0.7169], ["O", 0.5476, 0.6963, 0.0058], ["O", 0.9656, 0.5568, 0.7082], ["O", 0.8853, 0.599, 0.5003], ["Si", 0.6335, 0.9899, 0.4773], ["O", 0.1679, 0.9949, 0.341], ["Si", 0.8518, 0.6867, 0.9561], ["O", 0.4507, 0.4917, 0.0164], ["O", 0.8752, 0.8083, 0.0341], ["O", 0.1611, 0.0665, 0.9831], ["O", 0.562, 0.0771, 0.9777], ["Si", 0.9483, 0.7699, 0.3231], ["Si", 0.3396, 0.6321, 0.5058], ["O", 0.9911, 0.059, 0.4702], ["P", 0.0978, 0.5755, 0.2256], ["P", 0.7165, 0.4975, 0.0728], ["O", 0.8321, 0.2108, 0.5454], ["O", 0.0891, 0.4974, 0.1263], ["O", 0.8125, 0.4282, 0.6131], ["O", 0.4561, 0.6949, 0.5674], ["O", 0.6103, 0.551, 0.1435], ["P", 0.1247, 0.7996, 0.5251], ["O", 0.3264, 0.115, 0.8666], ["O", 0.2431, 0.7465, 0.4941], ["Si", 0.8888, 0.2804, 0.8362], ["P", 0.3319, 0.8166, 0.8778], ["O", 0.7726, 0.0019, 0.4688], ["O", 0.5272, 0.1337, 0.1878], ["O", 0.3399, 0.8346, 0.2901], ["P", 0.2539, 0.1685, 0.9659], ["P", 0.7188, 0.8157, 0.7849], ["O", 0.7257, 0.5528, 0.35], ["Si", 0.5078, 0.1083, 0.3142], ["O", 0.1158, 0.4527, 0.8285], ["O", 0.6258, 0.31, 0.5923], ["Si", 0.9405, 0.2595, 0.2826], ["O", 0.5451, 0.302, 0.0518], ["O", 0.77, 0.7127, 0.8518], ["O", 0.9081, 0.3931, 0.3285], ["O", 0.063, 0.898, 0.0896], ["Si", 0.2893, 0.9652, 0.2796], ["Si", 0.5325, 0.2251, 0.5295], ["O", 0.69, 0.6727, 0.5294], ["O", 0.7849, 0.6065, 0.0399], ["O", 0.3239, 0.0738, 0.6517], ["O", 0.4996, 0.0037, 0.775], ["O", 0.0251, 0.4283, 0.5226], ["O", 0.1062, 0.5174, 0.3403], ["Si", 0.186, 0.9476, 0.0453], ["O", 0.9887, 0.6609, 0.239], ["Si", 0.3619, 0.0233, 0.7639], ["Si", 0.7598, 0.3005, 0.6264], ["O", 0.2997, 0.8969, 0.7799], ["O", 0.8845, 0.0183, 0.0821], ["O", 0.7804, 0.2599, 0.7524], ["O", 0.7249, 0.1717, 0.0996], ["O", 0.5738, 0.0933, 0.5556], ["Si", 0.5817, 0.7481, 0.5821], ["O", 0.9174, 0.8759, 0.2344], ["P", 0.5052, 0.6086, 0.0772], ["P", 0.5282, 0.3891, 0.9589], ["O", 0.7824, 0.4083, 0.1238], ["Si", 0.8628, 0.1071, 0.4555], ["O", 0.897, 0.4201, 0.8721], ["Si", 0.3348, 0.6938, 0.2705], ["O", 0.4034, 0.2574, 0.5682], ["O", 0.2891, 0.5207, 0.5487], ["O", 0.6606, 0.8922, 0.8833], ["O", 0.0716, 0.2741, 0.3409], ["Si", 0.5418, 0.9651, 0.8954], ["O", 0.2691, 0.9734, 0.1476], ["O", 0.4338, 0.8883, 0.9403], ["Si", 0.8569, 0.163, 0.0654], ["O", 0.2238, 0.28, 0.7028], ["O", 0.2015, 0.6639, 0.2314], ["O", 0.2291, 0.841, 0.9624], ["O", 0.8604, 0.1588, 0.3324], ["O", 0.4877, 0.3414, 0.8518], ["O", 0.5886, 0.0014, 0.3504], ["O", 0.9463, 0.2276, 0.1503], ["P", 0.7746, 0.6342, 0.4344], ["O", 0.0527, 0.8004, 0.4073], ["O", 0.3211, 0.2029, 0.0644], ["Si", 0.1277, 0.0413, 0.4654], ["O", 0.3492, 0.6941, 0.847], ["O", 0.5925, 0.8707, 0.5261], ["O", 0.8252, 0.7498, 0.3821], ["Si", 0.5879, 0.1712, 0.0786], ["O", 0.653, 0.452, 0.9581], ["O", 0.1951, 0.1583, 0.5096], ["Si", 0.2858, 0.1993, 0.6065], ["O", 0.3802, 0.6272, 0.3722]]}, "run_times": ["r²SCAN and HSE06 on the channel's crystal in our DFT code (4 atoms): 11 s on 16 vCPUs (Intel Xeon).", "melt, quench and vibrations of the glass with PET-MAD, 6 runs (107 atoms): 1,689 to 2,292 s each on 4 vCPUs (AMD EPYC).", "r²SCAN relaxation of the glass in our DFT code, 6 runs (107 atoms): 137 to 376 s each on 16 vCPUs (AMD EPYC).", "levels of the glass in our DFT code, once with HSE06 and twice with dielectric-dependent PBE0, 6 runs (107 atoms): 205 to 397 s each on 16 vCPUs (AMD EPYC, Intel Xeon).", "melt and quench of the insulator on the channel with PET-MAD, 10 runs (303 atoms): 661 to 2,036 s each on 16 vCPUs (AMD EPYC, Intel Xeon).", "r²SCAN relaxation of the stack in our DFT code, 10 runs (393 atoms): 378 to 1,848 s each on 16 vCPUs (AMD EPYC, Intel Xeon)."]}